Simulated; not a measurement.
{"formula": "PrCu3Ru4O12", "space_group": "Im-3", "property": "Bader charges", "method": {"name": "r²SCAN+U (U = 3 eV on Cu), with Bader's analysis of the density", "program": "our DFT code", "known_error": "In our tests on ten compounds of lanthanides with 4f in the core, our DFT code's charge on the lanthanide was 0.03 to 0.08 e higher than VASP's, and no other element's differed by more."}, "notes": ["Sites are numbered by element in the order of the structure's list, and are given only where an element's atoms differ by 0.05 e or more.", "A range is over the atoms of one site, which the magnetic order or its distortion makes unlike.", "A Bader charge is not an oxidation state: in a salt it's usually smaller, and in an alloy it also counts how the atoms share the space.", "Our own script averages the atoms' charges, and gives any maximum of the density on a bond between two like atoms of a non-metal or metalloid to those atoms.", "Electrons between the atoms, as in an electride, count as an atom's unless the density has a maximum there.", "The remaining notes are on the crystal's structure and ground state.", "Pr is calculated as trivalent, with its 4f electrons held in the core, so their moment and levels are left out. Its PAW file is pslibrary's, regenerated with an added f projector that was set by agreement with VASP.", "r²SCAN+U can choose the wrong magnetic order, or give one to a crystal that really has none."], "caution": "The crystal's structure or ground state is in some doubt; see the notes after the results.", "structure": {"cell": {"a": 7.49}, "sites": [["Pr", "2a", 0, 0, 0], ["Cu", "6b", 0, 0.5, 0.5], ["Ru", "8c", 0.25, 0.25, 0.25], ["O", "24g", 0, 0.175, 0.3043]], "relaxed_in": "r²SCAN+U (U = 3 eV on Cu)", "starting_structure": "a calculated one from the Materials Project"}, "values": {"mean_charges_e": {"Pr": 2.22, "Cu": 1.15, "Ru": 1.79, "O": -1.07}, "charges_of_unlike_sites_e": {"Cu": {"from": 1.13, "to": 1.2}}, "mean_basin_volumes_Å3": {"Pr": 15.0, "Cu": 9.9, "Ru": 10.6, "O": 10.3}}, "ground_state": {"method": "r²SCAN+U", "program": "our DFT code", "energy_above_hull_meV_per_atom": 18, "magnetic_order_without_4f_moments": "ferrimagnetic", "kind_of_order_is_decided_in_this_method": false}, "notes_on_the_results": {"notes": ["The remaining notes are on the crystal's structure and ground state.", "The magnetic order is undecided, since the lowest states are too close to rank with confidence.", "The crystal comes out as a metal with its U, which suits insulators: a U favours moments, and an order of charges or orbitals that would open a gap can be missed.", "The ground state leaves out spin–orbit coupling, which is strong on Ru, and can change or remove the moments, and with them the order and any gap."]}, "run_times": {"this_property": ["Our DFT code, r²SCAN+U single point with Bader charges (20 atoms, 500 k-points, spin-polarised): 65 s on 16 vCPUs (AMD EPYC)."]}}